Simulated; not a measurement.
{"formula": "Na", "space_group": "Im-3m", "property": "relaxed structure and ground state", "method": {"name": "HSEsol", "program": "dft", "in_general": "The crystal is relaxed with density functional theory in a plane-wave PAW code, using HSEsol, a hybrid of PBEsol with a quarter of exact exchange at short range, with spin. DFT starts from a learned potential's guess (PET-MAD or PET-OMat) where that lies near the starting structure, and from the starting structure too where the guess goes far. A few collinear magnetic orders are tried wherever a moment survives, and the relaxation keeps the starting symmetry unless such an order lowers it. All this is at 0 K, for perfectly ordered crystals, without zero-point energy, spin–orbit coupling, a Hubbard U or long-range dispersion forces. Here r²SCAN relaxes each crystal first and searches its magnetic orders. HSEsol then relaxes it again on a coarser k-mesh, and its energy is corrected to the usual mesh by the change that r²SCAN shows between the two. In HSE06, where we tested it, that leaves an error of about 2 meV per atom in an insulator, and up to 20 in a metal. Where both functionals give a crystal no moments and a gap of over 0.15 eV, and r²SCAN shows that the coarser mesh displaces its structure, that is corrected in the same way.", "caveats": ["HSEsol keeps HSE06's screening length, which HSE06's authors chose partly by its agreement with 13 solids' measured band gaps."]}, "notes": ["HSEsol began from r²SCAN's result, and ran on a coarser k-mesh. Its energy is corrected to the usual mesh by the change that r²SCAN shows between the two, which in a metal leaves it uncertain by 5 to 20 meV per atom."], "values": {"volume_Å3_per_atom": 37.06, "density_g_per_cm3": 1.03, "formation_energy_eV_per_atom": 0.0, "band_gap_eV": 0.0, "magnetic_order": "none"}, "structure": {"cell": {"a": 4.201}, "sites": [["Na", "2a", 0, 0, 0]], "relaxed_in": "HSEsol", "starting_structure": "a measured one from the Crystallography Open Database", "before_relaxation": {"space_group": "Im-3m", "cell": {"a": 4.235}, "sites": [["Na", "2a", 0, 0, 0]]}}, "measured": ["Measured at 78 K: a = 4.235 Å (Barrett, Acta Crystallographica, 1956; COD 9011002). The relaxed volume is 2.4% smaller."], "notes_on_the_results": {"notes": ["Relaxed Na: space group Im-3m, 1 atom in the primitive cell, 37.06 Å³ per atom, 1.03 g/cm³", "Neighbours: Na has 14 Na (8 at 3.64 and 6 at 4.20 Å).", "Formation energy: 0.000 eV per atom, from bcc Na (space group Im-3m).", "Magnetism: no moments.", "r²SCAN had relaxed the crystal to 37.67 Å³ per atom.", "Band gap (HSEsol): none, so it is a metal."]}, "run_times": {"this_calculation": ["r²SCAN single point, 3 runs (1 atom): from 3 s (11×11×11 k-mesh) to 5 s (18×18×18 k-mesh) on 4 vCPUs (AMD EPYC), summing to 12 s.", "r²SCAN relaxation, 3 runs (1 atom): from 5 s to 7 s (both of those: 14×14×14 k-mesh, spin-polarised, 4 steps) on 4 vCPUs (AMD EPYC), summing to 17 s.", "HSEsol relaxation (1 atom, 11×11×11 k-mesh, 4 steps): 38 s on 16 vCPUs (AMD EPYC).", "Together these used 12 vCPU-minutes."]}}